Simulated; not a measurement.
{"formula": "Ni6ZnGe", "space_group": "P-6m2", "property": "electric field gradients and quadrupole couplings", "method": {"name": "r²SCAN", "program": "our DFT code", "known_error": "In our tests on 74 crystals, none a known magnet or with a U, 83 quadrupole couplings lay typically 10% from the measured ones, but small ones can be far off, and in four salts with nearly degenerate d orbitals Fe's Mössbauer splittings were mostly 1.6 to 3 times too large."}, "notes": ["The gradients are for atoms at rest. Vzz is the tensor's principal value of largest size. A coupling is the size of eQVzz/h, for the isotope's tabulated quadrupole moment Q (Stone, IAEA, INDC(NDS)-0833, 2021). A site's number counts its element's sites in the structure's order."], "caution": "Some of these results are doubtful; see the notes after them.", "structure": {"cell": {"a": 5.026, "c": 4.034}, "sites": [["Ni", "3j", 0.5023, 0.4977, 0], ["Ni", "3k", 0.8315, 0.1685, 0.5], ["Zn", "1a", 0, 0, 0], ["Ge", "1d", "1/3", "2/3", 0.5]], "relaxed_in": "r²SCAN", "starting_structure": "a calculated one from the Alexandria database"}, "values": {"sites": {"Ni1": {"Vzz_1e21_V_per_m2": 3.11, "asymmetry": 0.17, "isotope": "61Ni", "quadrupole_coupling_size_MHz": 12.2, "highest_NQR_line_MHz": 6.12}, "Ni2": {"Vzz_1e21_V_per_m2": -3.5, "asymmetry": 0.76, "isotope": "61Ni", "quadrupole_coupling_size_MHz": 13.7, "highest_NQR_line_MHz": 7.49}, "Zn": {"Vzz_1e21_V_per_m2": -0.4, "asymmetry": 0.34, "Vzz_axis": "along c", "isotope": "67Zn", "quadrupole_coupling_size_MHz": 1.19, "highest_NQR_line_MHz": 0.351}, "Ge": {"Vzz_1e21_V_per_m2": -1.65, "asymmetry": 0.42, "isotope": "73Ge", "quadrupole_coupling_size_MHz": 7.84, "highest_NQR_line_MHz": 1.29}}}, "ground_state": {"method": "r²SCAN", "program": "our DFT code", "energy_above_hull_meV_per_atom": 22, "magnetic_order": "antiferromagnetic", "kind_of_order_is_decided_in_this_method": false}, "notes_on_the_results": {"notes": ["The gradient at Ni1 and Ni2 is less sure than the known error says. In our repeats of gradients over 0.3 × 10²¹ V/m² that passed our other checks, our DFT code's and VASP's sizes differed by over a quarter at 17 of 48 sites of Ni and 12 of 44 of Ir, against 4% of all others.", "At Ni1, Ni2 and Ge, a coarser mesh of k-points may change the gradient by up to a quarter, or by 0.04 × 10²¹ V/m² where it is small.", "The gradients are those of the magnetic state, whose order, uneven filling of the orbitals or slight distortion can give a site a gradient or an asymmetry that the structure's symmetry forbids. Where it makes a site's atoms differ, the largest is given. Vzz runs from +2.62 to +3.11 at Ni1 and from −3.50 to −3.13 at Ni2. An NQR line leaves out the hyperfine field of that order, which would split it.", "The remaining notes are on the crystal's structure and ground state.", "The magnetic order is undecided, since the lowest states are too close to rank with confidence. DFT often gives a metal weak moments that the real one lacks, so this one's may not be real.", "In its magnetic order, a distortion strains the crystal by up to 0.3%, which is averaged out in the structure that is given."]}, "run_times": {"this_property": ["Our DFT code, r²SCAN single point with electric field gradients, 2 runs (16 atoms, spin-polarised): 74 s (504 k-points) and 1.8 min (990 k-points) on 16 vCPUs (AMD EPYC)."]}}